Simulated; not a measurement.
{"material": "amorphous B₅₄Mg₃₄Si₁₂ oxide", "family": "silicate glasses and oxynitrides", "design": {"base": "B", "second": "Mg", "second_percent": 34, "third": "Si", "third_percent": 12, "fourth": null, "fourth_percent": 0, "nitrogen": 0}, "nominal_atomic_percent": {"B": 22.59, "Mg": 14.23, "O": 58.16, "Si": 5.02}, "method": "One cell of this glass, which learned potentials quenched from the melt and DFT then relaxed. One cell's values scatter about the glass's. Springs kept the hot anions from pairing. So fast a quench leaves more disorder than a real glass has, and the composition may really crystallise or unmix. VASP then calculated the cells in r²SCAN+rVV10 at one k-point, without spin. A cell counts as relaxed if no force is over 0.15 eV/Å. A learned potential proposes how the ions follow a strain or a field, and directions in which it slides are pinned. That can leave one cell's modulus a fifth too high. The moduli are Voigt's averages, an upper bound. Neighbours are counted within 1.32 times the cation's usual distance to its three nearest anions, and their means are over the cations. The mean bond length averages each kind of bond's median. The formation energy is from the elements' crystals and molecules, whose runs had their own cutoff and k-meshes, with no correction. The electrons' responses are plain r²SCAN's. The spectrum is of independent electrons on a finer mesh, with the empty bands raised by HSE06's shift. Tauc's line is fitted where α is 30,000 to 200,000 per cm, and no gap is given where it ends well below the cells' lowest transitions. The index is at 633 nm, from ε∞ in a finite field, with that spectrum's dispersion.", "check_against_measurements": {"summary": "Against measurements on dense films and bulk glasses of oxides and oxynitrides, this method's mean error, and its root-mean-square error in a change, were: density 1% low and 5% (45 cases); Young's modulus 18% low and 21% (29 cases); index 1% high and 3% (34 cases); dielectric constant κ 3% low and 37% (76 cases); Tauc gap 13% low and 23% (31 cases, and 1 with no value). Over amorphous materials of all sorts, they were 1% high and 2% for 50 bond lengths, and 1% high and 13% for 53 coordination numbers. No formation energy or thermal conductivity was compared.", "properties": {"density": {"bar": "met", "least_change_taken_as_resolved": "12%"}, "Young's modulus": {"bar": "missed, with an error in a change of 21% (23% among films), against a bar of 11% and 64% for predicting no change", "least_change_taken_as_resolved": "26%"}, "refractive index": {"bar": "missed, with an error in a change of 4.1% among films, against a bar of 3.5% and 19% for predicting no change", "least_change_taken_as_resolved": "7%"}, "dielectric constant κ": {"bar": "missed, with an error in a change of 37% (45% among films), against a bar of 15% and 90% for predicting no change", "least_change_taken_as_resolved": "57%"}, "Tauc gap": {"bar": "missed, with an error in a change of 23%, against a bar of 9% and 39% for predicting no change", "least_change_taken_as_resolved": "26%"}, "mean bond length": {"bar": "missed, with an error in a change of 2.7% among films, against a bar of 2% and 22% for predicting no change", "least_change_taken_as_resolved": "4%"}, "mean coordination number": {"bar": "missed, with an error in a change of 13% (15% among films), against a bar of 10% and 69% for predicting no change", "least_change_taken_as_resolved": "17%"}}}, "atoms_in_the_cell": {"B": 22, "Mg": 14, "O": 57, "Si": 5}, "density_g_per_cm3": 2.44, "mean_coordination": 3.902, "mean_bond_length_angstrom": 1.719, "formation_energy_ev_per_atom": -2.739, "failures": ["It gave no elastic constants. They came out unstable, which this method's noise can cause."], "structure_from_the_learned_potential": {"cubic_cell_side_angstrom": 10.361, "positions_angstrom": {"B": [[4.674, 4.203, 3.638], [2.662, 0.859, 2.698], [5.665, 6.927, 8.519], [0.489, 1.479, 2.405], [6.465, 7.141, 2.609], [8.26, 0.997, 4.374], [1.385, 3.139, 8.65], [5.209, 5.494, 1.674], [1.005, 4.663, 4.968], [8.445, 3.941, 10.117], [6.398, 0.414, 1.216], [1.116, 5.109, 2.525], [8.816, 5.394, 6.542], [1.76, 5.669, 8.645], [9.235, 10.344, 7.795], [7.084, 1.063, 7.561], [0.117, 2.76, 0.329], [8.325, 1.725, 0.299], [2.228, 6.34, 6.429], [7.317, 6.288, 4.759], [2.051, 9.146, 0.069], [3.546, 10.324, 4.828]], "Mg": [[0.532, 10.252, 5.11], [4.764, 9.486, 7.103], [1.799, 0.374, 7.711], [9.967, 2.551, 6.381], [5.767, 4.162, 9.567], [6.798, 9.204, 9.148], [4.509, 9.304, 2.043], [3.707, 0.534, 10.18], [9.795, 9.775, 0.185], [9.713, 6.736, 3.672], [4.649, 7.385, 4.68], [3.129, 3.396, 0.854], [2.971, 2.553, 5.513], [4.701, 5.007, 6.441]], "O": [[8.797, 9.611, 8.864], [7.112, 1.766, 4.541], [4.76, 5.434, 3.001], [3.203, 10.11, 3.347], [1.18, 5.844, 5.682], [1.964, 6.677, 7.762], [10.354, 10.118, 7.058], [3.898, 0.623, 8.08], [10.211, 0.284, 2.104], [7.535, 6.749, 3.439], [6.283, 2.152, 7.889], [3.455, 6.502, 5.939], [8.805, 6.386, 7.508], [6.235, 6.407, 1.456], [1.615, 5.934, 9.977], [8.996, 4.131, 6.759], [0.25, 2.617, 1.751], [1.044, 2.181, 7.786], [7.71, 0.693, 0.911], [8.567, 5.944, 5.242], [5.679, 10.074, 0.316], [0.402, 4.962, 3.73], [4.727, 4.704, 0.728], [5.796, 0.67, 2.428], [6.96, 7.25, 9.149], [2.409, 0.422, 5.652], [9.472, 1.329, 4.854], [9.613, 1.586, 10.243], [1.219, 3.429, 5.383], [8.842, 8.582, 1.616], [1.517, 1.362, 3.325], [6.142, 6.212, 5.373], [3.163, 1.393, 1.574], [3.249, 9.012, 0.627], [6.526, 10.205, 7.461], [0.409, 6.217, 1.904], [1.424, 2.866, 10.036], [9.449, 6.782, 10.02], [1.737, 4.386, 8.188], [5.386, 3.145, 3.066], [4.027, 3.166, 7.111], [7.708, 4.899, 9.497], [4.028, 4.076, 4.777], [0.931, 8.365, 0.398], [4.437, 2.536, 9.675], [5.588, 8.064, 3.03], [10.204, 8.69, 3.977], [8.087, 10.208, 3.637], [1.76, 10.2, 9.62], [5.004, 8.064, 8.323], [4.228, 9.201, 5.304], [7.625, 2.892, 0.14], [9.749, 3.983, 10.331], [8.47, 1.176, 7.473], [2.186, 4.521, 2.123], [5.372, 5.633, 8.243], [4.468, 1.247, 4.711]], "Si": [[5.698, 1.694, 3.742], [4.621, 2.096, 8.115], [0.512, 6.796, 0.393], [8.301, 6.359, 9.015], [9.295, 9.442, 2.856]]}}, "structure_relaxed_by_dft": {"cubic_cell_side_angstrom": 10.352, "positions_angstrom": {"B": [[4.669, 4.201, 3.628], [2.652, 0.854, 2.696], [5.651, 6.926, 8.508], [0.47, 1.484, 2.418], [6.484, 7.144, 2.594], [8.252, 0.989, 4.38], [1.391, 3.142, 8.65], [5.211, 5.495, 1.663], [1.008, 4.651, 4.973], [8.441, 3.947, 10.102], [6.388, 0.42, 1.221], [1.116, 5.091, 2.525], [8.819, 5.382, 6.536], [1.764, 5.679, 8.647], [9.224, 10.332, 7.783], [7.08, 1.074, 7.548], [0.126, 2.762, 0.335], [8.321, 1.727, 0.303], [2.235, 6.339, 6.424], [7.33, 6.285, 4.751], [2.046, 9.14, 0.08], [3.536, 10.299, 4.82]], "Mg": [[0.528, 10.211, 5.103], [4.753, 9.484, 7.089], [1.788, 0.374, 7.703], [9.961, 2.533, 6.379], [5.766, 4.162, 9.553], [6.768, 9.204, 9.134], [4.51, 9.293, 2.036], [3.693, 0.537, 10.166], [9.796, 9.782, 0.18], [9.709, 6.723, 3.671], [4.656, 7.37, 4.669], [3.138, 3.39, 0.851], [2.975, 2.545, 5.519], [4.715, 4.996, 6.427]], "O": [[8.776, 9.613, 8.862], [7.104, 1.767, 4.54], [4.763, 5.434, 2.994], [3.202, 10.096, 3.338], [1.185, 5.835, 5.683], [1.967, 6.685, 7.757], [10.345, 10.1, 7.049], [3.888, 0.625, 8.075], [10.18, 0.291, 2.107], [7.553, 6.749, 3.428], [6.276, 2.158, 7.89], [3.464, 6.489, 5.93], [8.814, 6.374, 7.506], [6.244, 6.402, 1.446], [1.624, 5.954, 9.977], [8.989, 4.114, 6.742], [0.242, 2.626, 1.76], [1.044, 2.18, 7.787], [7.698, 0.712, 0.933], [8.58, 5.945, 5.239], [5.667, 10.08, 0.309], [0.404, 4.95, 3.733], [4.72, 4.704, 0.719], [5.785, 0.655, 2.441], [6.955, 7.258, 9.131], [2.401, 0.404, 5.652], [9.473, 1.319, 4.846], [9.61, 1.584, 10.232], [1.223, 3.415, 5.386], [8.802, 8.591, 1.59], [1.507, 1.347, 3.33], [6.152, 6.203, 5.365], [3.147, 1.392, 1.567], [3.25, 9.008, 0.629], [6.516, 10.205, 7.442], [0.399, 6.203, 1.908], [1.438, 2.862, 10.037], [9.446, 6.794, 10.01], [1.733, 4.395, 8.19], [5.375, 3.135, 3.051], [4.019, 3.171, 7.112], [7.704, 4.911, 9.489], [4.03, 4.064, 4.773], [0.925, 8.367, 0.439], [4.432, 2.531, 9.678], [5.592, 8.054, 3.022], [10.191, 8.663, 3.953], [8.07, 10.182, 3.653], [1.743, 10.187, 9.61], [4.995, 8.069, 8.318], [4.223, 9.178, 5.294], [7.62, 2.899, 0.138], [9.749, 3.986, 10.314], [8.467, 1.182, 7.455], [2.192, 4.51, 2.12], [5.369, 5.628, 8.232], [4.461, 1.243, 4.716]], "Si": [[5.687, 1.691, 3.741], [4.613, 2.099, 8.115], [0.51, 6.798, 0.407], [8.297, 6.371, 9.009], [9.27, 9.428, 2.844]]}}, "run_times": ["melt and quench on the learned potential PET-MAD-S 1.6 (with VASP's single points, to correct its pressure), 6 runs (98 to 103 atoms): 4,554 to 5,441 s each on 4 vCPUs (AMD EPYC).", "r²SCAN+rVV10 relaxation in VASP, 6 runs (98 to 103 atoms): 169 to 595 s each on 16 vCPUs (AMD EPYC, Intel Xeon).", "r²SCAN response to a field in VASP, 4 runs (98 atoms): 343 to 894 s each on 16 vCPUs (AMD EPYC, Intel Xeon).", "r²SCAN+rVV10 force constants in VASP, 4 runs (98 atoms): 319 to 505 s each on 16 vCPUs (AMD EPYC, Intel Xeon).", "r²SCAN+rVV10 elastic constants in VASP, 5 runs (98 to 103 atoms): 552 to 757 s each on 16 vCPUs (AMD EPYC, Intel Xeon).", "HSE06 levels in VASP, 4 runs (98 atoms): 77 to 117 s each on 16 vCPUs (AMD EPYC, Intel Xeon).", "r²SCAN optical spectrum in VASP, 4 runs (98 atoms): 221 to 374 s each on 16 vCPUs (AMD EPYC, Intel Xeon).", "r²SCAN+rVV10 elastic constants in VASP, with no result: 684 s on 16 vCPUs (AMD EPYC)."]}